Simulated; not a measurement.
{"formula": "Fr2LiAsO4", "space_group": "Cmc2_1", "property": "refractive index and optical absorption", "method": {"name": "r²SCAN by independent particles, moved to HSE06's gap, without excitons, local fields, phonons or spin–orbit coupling", "program": "dft", "known_error": "In our tests on 54 crystals with direct gaps over 1.2 eV, it missed the refractive index measured below the gap by 3% on average, while Abbe numbers were about a quarter too high, and absorption near the edge was often only half the measured."}, "notes": ["The remaining notes are on the crystal's structure and ground state.", "Nearly all the compounds of Fr from which the hull is built are copies of like elements' compounds, so a missing competing phase is likelier than usual.", "The gap in r²SCAN is typically 20 to 30% too narrow, by our tests."], "structure": {"cell": {"a": 6.059, "b": 12.599, "c": 8.321}, "sites": [["Fr", "4a", 0, 0.071, 0], ["Fr", "4a", 0, 0.396, 0.1445], ["Li", "4a", 0, 0.2082, 0.4149], ["As", "4a", 0, 0.2975, 0.7008], ["O", "4a", 0, 0.1659, 0.6522], ["O", "4a", 0, 0.3591, 0.5188], ["O", "8b", 0.2297, 0.3303, 0.806]], "relaxed_in": "r²SCAN", "starting_structure": "a guess, made by putting other elements into another crystal's structure, with its cell estimated from like compounds, by learned potentials and a fit to DFT's volumes"}, "values": {"refractive_index_at_long_wavelengths": 1.71, "electronic_permittivity": 2.94, "refractive_index_at_589_nm": 1.73, "refractive_index_at_589_nm_by_polarisation": {"along a": 1.74, "along b": 1.73, "along c": 1.73}, "birefringence_at_long_wavelengths": 0.006, "birefringence_at_589_nm": 0.006, "abbe_number": 52, "onset_of_direct_absorption_at_1_per_μm_eV": 5.9, "onset_above_band_gap_eV": 0.7, "onset_of_direct_absorption_at_10_per_μm_eV": 6.63, "direct_absorption_at_589_nm_per_μm": 0, "efficiency_of_an_ideal_solar_cell_0.5_μm_thick_by_direct_absorption_percent": 0.0}, "ground_state": {"method": "r²SCAN", "program": "dft", "energy_above_hull_meV_per_atom": 0, "magnetic_order": "none"}, "notes_on_the_results": {"notes": ["Every transition is moved up by 0.97 eV, which makes the least direct gap 5.24 eV, as in HSE06. The band gap in HSE06 is 5.21 eV, and without phonons nothing is absorbed between the two.", "The transition across r²SCAN's least direct gap, at Γ, is forbidden or nearly so: its Kane energy 2|p|²/m is under 0.01 eV. The first transition at that point whose mean Kane energy is 1 eV or more lies 0.66 eV higher.", "Direct absorption that is under 1 per μm, but can still matter in a thick piece, begins at the least direct gap of 5.24 eV.", "Some polarisation reaches 1 per μm at 5.88 eV, and at 6.03 eV all of them do, a spread of 0.15 eV. By axis, it is first reached at 5.91 eV along a, 6.03 eV along b and 5.88 eV along c.", "Up to 12 eV, the mean ε₂, smoothed by 0.1 eV, has a peak of 3.5 at 8.0 eV.", "The onsets share the error of HSE06's gap. In our tests on crystals other than halides to which it gave 4 to 6 eV, HSE06 missed 14 measured band gaps by 0.4 eV on average, nearly always too narrow, and 28 edges of absorption by as much, either way."]}, "run_times": {"this_property": ["HSE06 single point with band energies (16 atoms, 3×3×3 k-mesh, bands at 5 k-points): 17 s on 32 vCPUs (AMD EPYC).", "r²SCAN single point with independent-particle optics, 2 runs (16 atoms, 72 k-points): 76 s (1 k-point for the optics, 33 empty bands) and 13 min (62 empty bands, k·p interpolation between the k-points) on 4 vCPUs (Intel Xeon).", "Together these used 66 vCPU-minutes."]}}